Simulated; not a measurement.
{"formula": "Ba2Ga5Sn3", "space_group": "P-4m2", "property": "electric field gradients and quadrupole couplings", "method": {"name": "r²SCAN", "program": "dft", "known_error": "In our tests on 74 crystals, 83 quadrupole couplings of various elements lay typically 10% from the measured ones, and within 25% four times in five, though small ones can be far off."}, "notes": ["The gradients are for atoms at rest. Vzz is the tensor's principal value of largest size. A coupling is the size of eQVzz/h, for the isotope's tabulated quadrupole moment Q (Stone, IAEA, INDC(NDS)-0833, 2021). A site's number counts its element's sites in the structure's order.", "Spin–orbit coupling is left out, which can move the gradients at and beside Sn. In our tests it moved some heavy elements' by next to nothing, and Bi's in Bi₂Se₃ by over half.", "The remaining notes are on the crystal's structure and ground state.", "r²SCAN puts grey tin, the reference for Sn, about 0.1 eV per atom too far below white tin, the metal (against the real difference in Mehl et al., arXiv:2010.07168). So a metal's formation energy can be about 0.1 eV too high for each Sn atom, as our fit to measured intermetallics also finds, with a wide scatter. That changes its energy above the hull only where elemental Sn is a competing phase."], "caution": "Some of these results are doubtful; see the notes after them.", "structure": {"cell": {"a": 4.986, "c": 10.643}, "sites": [["Ba", "2g", 0, 0.5, 0.2331], ["Ga", "1a", 0, 0, 0], ["Ga", "1b", 0.5, 0.5, 0], ["Ga", "1c", 0.5, 0.5, 0.5], ["Ga", "2g", 0, 0.5, 0.8954], ["Sn", "1d", 0, 0, 0.5], ["Sn", "2g", 0, 0.5, 0.6374]], "relaxed_in": "r²SCAN", "starting_structure": "a calculated one from the Alexandria database"}, "values": {"sites": {"Ba": {"Vzz_1e21_V_per_m2": 1.04, "asymmetry": 0.09, "isotope": "137Ba", "quadrupole_coupling_size_MHz": 5.91, "highest_NQR_line_MHz": 2.96}, "Ga1": {"Vzz_1e21_V_per_m2": -5.12, "asymmetry": 0.0, "Vzz_axis": "along c", "isotope": "69Ga", "quadrupole_coupling_size_MHz": 21.2, "highest_NQR_line_MHz": 10.6}, "Ga2": {"Vzz_1e21_V_per_m2": -4.8, "asymmetry": 0.0, "Vzz_axis": "along c", "isotope": "69Ga", "quadrupole_coupling_size_MHz": 19.8, "highest_NQR_line_MHz": 9.92}, "Ga3": {"Vzz_1e21_V_per_m2": -3.75, "asymmetry": 0.0, "Vzz_axis": "along c", "isotope": "69Ga", "quadrupole_coupling_size_MHz": 15.5, "highest_NQR_line_MHz": 7.76}, "Ga4": {"Vzz_1e21_V_per_m2": 2.37, "asymmetry": 0.04, "Vzz_axis": "along c (towards a neighbouring Sn)", "isotope": "69Ga", "quadrupole_coupling_size_MHz": 9.79, "highest_NQR_line_MHz": 4.9}, "Sn1": {"Vzz_1e21_V_per_m2": -12.2, "asymmetry": 0.0}, "Sn2": {"Vzz_1e21_V_per_m2": 6.11, "asymmetry": 0.58}}}, "ground_state": {"method": "r²SCAN", "program": "dft", "energy_above_hull_meV_per_atom": 77, "magnetic_order": "none"}, "notes_on_the_results": {"notes": ["At Ga2, a coarser mesh of k-points changes the gradient by 5%.", "By Löwdin's projections, Ga1's p orbital along the axis of Vzz holds 0.75 electrons, and the two across it 0.60 each on average; Ga2's p orbital along the axis of Vzz holds 0.75 electrons, and the two across it 0.60 each on average; Ga3's p orbital along the axis of Vzz holds 0.73 electrons, and the two across it 0.60 each on average. These counts move charge from anions to cations, so they compare only between sites with like neighbours, and to about 0.03 electron. In our tests an imbalance of under 0.2 electron followed the gradient poorly.", "At Ba, Sn1 and Sn2, a coarser mesh of k-points may change the gradient by up to a quarter, or by 0.04 × 10²¹ V/m² where it is small.", "The remaining notes are on the crystal's structure and ground state.", "Another structure of this formula, one from Alexandria in space group C2/c, lies 53 meV per atom below the crystal."]}, "run_times": {"this_property": ["r²SCAN single point with electric field gradients, 2 runs (10 atoms): 10 s (726 k-points) and 36 s (1,440 k-points) on 16 vCPUs.", "r²SCAN single point (10 atoms, 384 k-points): 96 s on 4 vCPUs (Intel Xeon).", "Together these used 19 vCPU-minutes."]}}